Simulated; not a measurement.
{"formula": "HfPdAu", "space_group": "P4/nmm", "property": "electric field gradients and quadrupole couplings", "method": {"name": "r²SCAN", "program": "our DFT code", "known_error": "These runs use's own PAW data, which differ from the ground state's."}, "notes": ["The gradients are for atoms at rest. Vzz is the tensor's principal value of largest size. A coupling is the size of eQVzz/h, for the isotope's tabulated quadrupole moment Q (Stone, IAEA, INDC(NDS)-0833, 2021).", "Spin–orbit coupling is left out, which can move the gradients at and beside Hf and Au. In our tests it moved some heavy elements' by next to nothing, and Bi's in Bi₂Se₃ by over half."], "caution": "Some of these results are doubtful; see the notes after them.", "values": {"sites": {"Hf": {"Vzz_1e21_V_per_m2": 0.64, "asymmetry": 0.0, "isotope": "177Hf", "quadrupole_coupling_size_MHz": 52.5, "highest_NQR_line_MHz": 11.2}, "Pd": {"Vzz_1e21_V_per_m2": -5.54, "asymmetry": 0.0, "isotope": "105Pd", "quadrupole_coupling_size_MHz": 88.4, "highest_NQR_line_MHz": 26.5}, "Au": {"Vzz_1e21_V_per_m2": -20.0, "asymmetry": 0.0, "Vzz_axis": "along c (along its bonds to Hf and Pd)", "isotope": "197Au", "quadrupole_coupling_size_MHz": 264, "highest_NQR_line_MHz": 132}}}, "structure": {"origin_choice": 2, "cell": {"a": 3.491, "c": 8.649}, "sites": [["Hf", "2c", 0.25, 0.25, 0.2388], ["Pd", "2c", 0.25, 0.25, 0.9135], ["Au", "2c", 0.25, 0.25, 0.588]], "relaxed_in": "r²SCAN", "starting_structure": "a calculated one from the Open Quantum Materials Database"}, "ground_state": {"method": "r²SCAN", "program": "our DFT code", "energy_above_hull_meV_per_atom": 19, "magnetic_order": "none"}, "notes_on_the_results": {"notes": ["By Löwdin's projections in our DFT code, Au's d orbitals hold 9.56 electrons, and dxy + dx²−y² − (dxz + dyz)/2 − dz² is +0.03, with z along the axis of Vzz. These counts move charge from anions to cations, so they compare only between sites with like neighbours, and to about 0.03 electron. A positive imbalance makes Vzz more positive, but uneven p orbitals, which aren't counted, often outweigh it.", "The gradient at Pd is what is left of large parts that cancel. In our repeats of gradients over 0.3 × 10²¹ V/m² that passed our other checks, our DFT code's and VASP's sizes differed by over a quarter at 3 of 36 sites of Pd.", "The gradient at Au is less sure than the known error says. Those of linear gold(I) were 11 to 38% too small, and those of square-planar gold(III) up to 1.9 mm/s off, most of all where the measured one is near zero.", "At Hf and Pd, a coarser mesh of k-points may change the gradient by up to a quarter, or by 0.04 × 10²¹ V/m² where it is small.", "The remaining notes are on the crystal's structure and ground state.", "The crystal lies 19 meV per atom above another structure of this formula, one from OQMD in space group I4mm."]}, "run_times": {"this_property": ["Our DFT code, r²SCAN single point with electric field gradients (6 atoms, 3,888 k-points): 3.3 min on 4 vCPUs (Intel Xeon).", "Our DFT code, r²SCAN single point with electric field gradients on a coarser k-mesh as a check (6 atoms, 1,620 k-points): 22 s on 4 vCPUs (Intel Xeon).", "Our DFT code, r²SCAN single point (6 atoms, 784 k-points): 27 s on 4 vCPUs (AMD EPYC).", "Together these used 16 vCPU-minutes."]}}